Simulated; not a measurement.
{"formula": "HgIn2NpI6", "space_group": "R3", "property": "relaxed structure and formation energy", "method": {"name": "r²SCAN+U (U = 1 eV on Np)", "program": "dft", "known_error": "On 18 oxides and halides of Np and Pu in our tests, each left out of the fit of its elements' energies, it missed measured formation enthalpies by 0.04 eV per atom on average, but, partly against estimated enthalpies, it put some halides 0.05 to 0.27 too low."}, "notes": ["A learned potential took the relaxation's first steps, and DFT finished it. No distortion of lower symmetry was looked for, except any that an order of spins or orbitals brings, so the crystal may be unstable against one.", "The values with spin–orbit coupling rest on a further run, with no atom moved and the spins started along c. All the others leave it out.", "The hull is built from a list of measured and predicted phases of these elements, in the same method. Most of those were relaxed by a learned potential and then loosely by DFT, which in a few left the potential's cell as it was.", "The energies of the metals with a U, and of O₂, F₂ and Cl₂, each have a shift that is fitted to measured formation enthalpies.", "In our tests on halides, partly against estimated enthalpies, the method favoured trivalent Np too much, by up to 0.25 eV per atom, which bears on the energy above the hull.", "A label such as In1 counts that element's sites, in the structure's order.", "Our list of phases has no other structure of this formula, so none was compared.", "The moments on neptunium are the spins alone, without the orbital moment, which opposes the spin and is usually as large or larger. The real moments on neptunium, and their order, may be quite different, or they may vanish.", "Neptunium has no stable isotope, so this crystal is radioactive.", "Its gap is called direct or indirect in the zone of the magnetic cell, which is twice as large as the crystal's primitive cell and folds its bands.", "The formation energy isn't corrected for spin–orbit coupling.", "In our tests on NpO₂ and PuO₂, the gap in r²SCAN+U was 0.9 to 1.4 eV too narrow (against the measured gaps in McCleskey et al., J. Appl. Phys. 113, 013515, 2013).", "r²SCAN+U can choose the wrong magnetic order, or give one to a crystal that really has none."], "caution": "Some of these results are doubtful; see the notes after them.", "values": {"formation_energy_eV_per_atom": -0.738, "energy_above_hull_meV_per_atom": 144, "band_gap_eV": 0.51, "gap_is_direct": false, "least_direct_gap_eV": 0.54, "density_g_per_cm3": 4.85, "volume_Å3_per_atom": 48.92, "magnetic_order": "antiferromagnetic", "kind_of_order_is_decided_in_this_method": true, "net_moment_μB_per_formula_unit": 0.0, "band_gap_with_spin_orbit_eV": 0.49, "dimensions_of_bonding": 3, "is_polar": true, "nearest_neighbours_Å": {"Np–I": 3.0, "In–I": 3.44, "Hg–In": 3.5}, "neighbours": {"Hg": "1 In at 3.50 Å", "In1": "6 I (3 at 3.47 and 3 at 3.49 Å) and 1 Hg at 3.50 Å [InI₆ octahedron, angles 75 to 107°]", "In2": "6 I (3 at 3.44 and 3 at 3.48 Å) [InI₆ octahedron, angles 76 to 108°]", "Np": "6 I (3 at 3.00 and 3 at 3.03 Å) [NpI₆ octahedron]", "I1": "1 Np at 3.00 Å and 2 In at 3.47 and 3.48 Å", "I2": "1 Np at 3.03 Å and 2 In at 3.44 and 3.49 Å"}, "lowest_mixture_of_other_formulas": [{"formula": "In2I3", "space_group": "P2_12_12_1", "share_of_atoms": 0.5, "formation_energy_eV_per_atom": -0.601, "structure_is_by_analogy": true}, {"formula": "NpI3", "space_group": "Cmcm", "share_of_atoms": 0.4, "formation_energy_eV_per_atom": -1.453, "structure_is_from": "the Materials Project"}, {"formula": "Hg", "share_of_atoms": 0.1}], "energy_above_that_mixture_meV_per_atom": 144}, "structure": {"cell": {"a": 8.383, "c": 24.112}, "sites": [["Hg", "3a", 0, 0, 0], ["In", "3a", 0, 0, 0.1452], ["In", "3a", 0, 0, 0.67], ["Np", "3a", 0, 0, 0.4961], ["I", "9b", 0.0416, 0.3137, 0.4258], ["I", "9b", 0.0699, 0.7173, 0.2365]], "relaxed_in": "r²SCAN+U (U = 1 eV on Np)", "before_relaxation": {"source": "a calculated one from the Alexandria database", "space_group": "R3", "cell": {"a": 8.508, "c": 23.786}, "sites": [["Hg", "3a", 0, 0, 0], ["In", "3a", 0, 0, 0.1639], ["In", "3a", 0, 0, 0.6842], ["Np", "3a", 0, 0, 0.5041], ["I", "9b", 0.0156, 0.3004, 0.4333], ["I", "9b", 0.0701, 0.7073, 0.2466]]}}, "notes_on_the_results": {"notes": ["The crystal's relaxation moved far from the starting structure.", "Through its 6 I, In1 shares edges with 3 Np, and corners with 6 In (In–I–In 117 to 150°). Through its 6 I, In2 shares a face with 1 Np, and corners with 6 In (In–I–In 117 to 150°) and 3 Np. Through its 6 I, Np shares a face with 1 In, edges with 3 In, and corners with 3 In. That count leaves out Hg.", "The formation energy is relative to solid Hg, tetragonal In, Np's fitted energy and solid I₂.", "The spins lie 8.4 Å or more apart and hardly couple, so they would be paramagnetic at all but the lowest temperatures.", "Occupations of the f shells' natural orbitals, out of 1 for each spin, with U = 1 eV on Np: Np, majority 1.00 × 3, 0.21, 0.20 × 2, 0.00 and minority 0.08 × 3, 0.02 × 3, 0.00. These 5f orbitals are found without spin–orbit coupling, which would mix them, so the real states are combinations of them.", "The electrons with a U may settle in several states, and this is the lowest that a search found in this cell.", "Spin–orbit coupling changes the gap by at most a third, and on average narrows the direct gaps by under a third of the least one, so the bands are taken not to be inverted by it. Its band edges weren't searched for again with spin–orbit coupling, so its gap with that may be too wide."]}, "run_times": {"relaxation_and_ground_state": ["The learned potential PET-OMat, first guess at the structure, which DFT may not use (10 atoms): 9 s on 4 vCPUs (Intel Xeon).", "r²SCAN+U single point, 4 runs (10 atoms, spin-polarised): from 67 s (25 k-points, light settings) to 7.5 min (25 k-points) on 4 vCPUs (Intel Xeon), summing to 12 min.", "r²SCAN+U single point, 6 runs (spin-polarised): from 27 s (20 atoms, 16 k-points, light settings) to 87 s (10 atoms, 128 k-points) on 16 vCPUs (Intel Xeon), summing to 6.4 min.", "r²SCAN+U search for the lowest filling of the orbitals, 2 runs (spin-polarised, light settings): 3.2 min (20 atoms, 4 k-points) and 6.5 min (10 atoms, 9 k-points) on 4 vCPUs (Intel Xeon).", "r²SCAN+U relaxation, 4 runs (spin-polarised): from 2.1 min (10 atoms, 108 k-points, 2 steps) to 11 min (20 atoms, 54 k-points, 2 steps) on 16 vCPUs (Intel Xeon), summing to 22 min.", "r²SCAN+U single point with band energies, 3 runs (20 atoms, spin-polarised): from 4.2 min (18 k-points, bands at 13 k-points) to 18 min (54 k-points, bands at 113 k-points) on 16 vCPUs (Intel Xeon), summing to 31 min.", "r²SCAN+U+SOC single point with band energies (20 atoms, 18 k-points, bands at 13 k-points): 23 min on 32 vCPUs (Intel Xeon).", "Together these used 30 vCPU-hours."]}}